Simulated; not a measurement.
{"formula": "CaMgSn", "space_group": "P4/nmm", "property": "spin–orbit splittings at the band edges", "method": {"name": "r²SCAN with spin–orbit coupling", "program": "dft", "known_error": "In our tests on 11 semiconductors with no atom heavier than tellurium, r²SCAN's split-off energies were typically 5% under the measured ones (in Carrier and Wei, arXiv:cond-mat/0403409), while its gaps are usually too narrow, and its spin splittings have had only one test against measurement (Sakano et al., arXiv:1205.3005)."}, "notes": ["The bands, and so the gap, were made self-consistent with spin–orbit coupling, with no atom moved."], "caution": "The crystal's structure or ground state is in some doubt; see the notes after the results.", "structure": {"origin_choice": 2, "cell": {"a": 4.624, "c": 7.708}, "sites": [["Ca", "2c", 0.25, 0.25, 0.3399], ["Mg", "2a", 0.75, 0.25, 0], ["Sn", "2c", 0.25, 0.25, 0.761]], "relaxed_in": "r²SCAN", "starting_structure": "a calculated one from the Alexandria database"}, "values": {"r²SCAN_gap_without_the_coupling_eV": 0.09, "r²SCAN_gap_with_the_coupling_eV": 0.0}, "ground_state": {"method": "r²SCAN", "program": "dft", "energy_above_hull_meV_per_atom": 24, "magnetic_order": "none"}, "notes_on_the_results": {"notes": ["With the coupling any gap is under 0.05 eV in this functional, so there are no band edges to tell of.", "The remaining notes are on the crystal's structure and ground state.", "The crystal lies 24 meV per atom above another structure of this formula, a measured one (COD 1539684) in space group Pnma.", "In r²SCAN, a gap as narrow as this crystal's is often half the real one, or less.", "Spin–orbit coupling takes the ground state's density of states at the Fermi level from 0.00 to 0.03 per eV per atom."]}, "run_times": {"this_property": ["r²SCAN+SOC single point with band energies (6 atoms, 96 k-points, with a search for the band edges over many further k-points): 9 s on 16 vCPUs (AMD EPYC)."]}}